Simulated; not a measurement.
{"formula": "C20H26CoF8N4O10", "space_group": "P-1", "property": "band gap and magnetic moments under pressure", "method": {"name": "r²SCAN+rVV10, from cells of slightly less and more volume with the shape and atoms relaxed, at 0 K", "program": "dft", "known_error": "In our tests of r²SCAN on nine mostly stiff crystals without moments, the gap's dE/d ln V was on average 1.0 eV from the measured one and its dE/dP 7 meV per GPa, though a soft crystal's error per GPa can be many times that, and those tests say nothing of a magnet's slopes."}, "notes": ["Its molecules, chains or layers are only weakly bound to one another, so the modulus, and any slope per GPa, is rough.", "The remaining notes are on the crystal's structure and ground state.", "Without a U, the gap in r²SCAN+rVV10 of a compound with moments on an open d shell can be several times too narrow.", "r²SCAN+rVV10 can choose the wrong magnetic order, or give one to a crystal that really has none."], "caution": "Some of these results are doubtful; see the notes after them.", "structure": {"cell": {"a": 8.881, "b": 9.209, "c": 9.534, "alpha": 68.44, "beta": 88.07, "gamma": 66.04}, "sites": [["N", "2i", 0.4098, 0.4463, 0.3224], ["N", "2i", 0.4574, 0.2902, 0.5635], ["H", "2i", 0.1915, 0.6638, 0.3215], ["H", "2i", 0.253, 0.4611, 0.6335], ["H", "2i", 0.267, 1.0259, 0.9658], ["H", "2i", 0.2651, 0.8861, 0.9051], ["H", "2i", 0.311, 0.5775, 0.0938], ["H", "2i", 0.3332, 0.8814, 0.2751], ["H", "2i", 0.3795, 0.7977, 0.5906], ["H", "2i", 0.3804, 0.0194, 0.7004], ["H", "2i", 0.4347, 0.1124, 0.167], ["H", "2i", 0.4239, 0.0605, 0.3633], ["H", "2i", 0.5037, 0.3887, 0.1384], ["H", "2i", 0.4985, 0.418, 0.8601], ["H", "2i", 0.4763, 0.1921, 0.7974], ["Co", "1a", 0, 0, 0], ["C", "2i", 0.0029, 0.9234, 0.5713], ["C", "2i", 0.0135, 0.4954, 0.9209], ["C", "2i", 0.0687, 0.9244, 0.719], ["C", "2i", 0.0786, 0.3092, 0.925], ["C", "2i", 0.2874, 0.5385, 0.3882], ["C", "2i", 0.3174, 0.4395, 0.5402], ["C", "2i", 0.4327, 0.5028, 0.1621], ["C", "2i", 0.4646, 0.8539, 0.2892], ["C", "2i", 0.488, 0.011, 0.2799], ["C", "2i", 0.4887, 0.7032, 0.5698], ["O", "2i", 0.0322, 0.743, 0.0733], ["O", "2i", 0.0401, 0.9938, 0.2177], ["O", "2i", 0.2226, 0.85, 0.7543], ["O", "2i", 0.2313, 0.2325, 0.9283], ["O", "2i", 0.2531, 0.9175, 0.9949], ["F", "2i", 0.1021, 0.7768, 0.5512], ["F", "2i", 0.1344, 0.4009, 0.1718], ["F", "2i", 0.1225, 0.5639, 0.8633], ["F", "2i", 0.1528, 0.0699, 0.4236]], "relaxed_in": "r²SCAN+rVV10", "starting_structure": "a measured one from the Crystallography Open Database"}, "values": {"gap_slope_with_pressure_meV_per_GPa": -32.7, "gap_slope_with_log_volume_eV": 0.52, "least_direct_gap_slope_with_log_volume_eV": 0.57, "log_moment_slope_with_log_volume": null, "hydrostatic_bulk_modulus_GPa": 15.8}, "ground_state": {"method": "r²SCAN+rVV10", "program": "dft", "energy_above_hull_meV_per_atom": 250, "band_gap_eV": 1.89, "magnetic_order": "ferromagnetic", "kind_of_order_is_decided_in_this_method": false}, "notes_on_the_results": {"notes": ["With 2% less and more volume (steps of 0.02 in ln V), and the shape and atoms relaxed, in the same magnetic order, the pressure changes by +0.34 and −0.29 GPa, which is a bulk modulus of 15.8 GPa. Each 1% of volume changes a by 0.81%, b by 0.26% and c by 0.15%, and the angles too.", "The r²SCAN+rVV10 gap changes by −10 meV when squeezed and by +10 meV when stretched, so dE/d ln V is 0.52 eV and dE/dP is −32.7 meV per GPa.", "The least direct gap changes by −12 meV when squeezed and by +11 meV when stretched, so its dE/d ln V is 0.57 eV and its dE/dP is −36.0 meV per GPa.", "The moments are too weak for a slope, at 0.045 μB per atom. From the squeezed cell to the stretched one, the integral of the spin density's size is 0.045, 0.045 and 0.045 μB per atom.", "A slope of under 1 eV in the volume is within the method's error, so even its sign is unsure.", "The remaining notes are on the crystal's structure and ground state.", "The magnetic order is undecided, since the lowest states are too close to rank with confidence. The spins lie 8.9 Å or more apart and hardly couple, so they would be paramagnetic at all but the lowest temperatures."]}, "run_times": {"this_property": ["r²SCAN+rVV10 relaxation in a fixed cell, 9 runs (69 atoms, 64 k-points, spin-polarised): from 93 s (1 step) to 7.3 min (10 steps) on 16 vCPUs (AMD EPYC), summing to 46 min.", "r²SCAN+rVV10 single point with band energies, 3 runs (69 atoms, 64 k-points, bands at 64 k-points, spin-polarised): 73 s to 2.4 min each on 16 vCPUs (AMD EPYC), summing to 5.5 min.", "Together these used 14 vCPU-hours."]}}